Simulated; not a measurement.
{"fragment": "SiH3Cl", "formula": "SiH3Cl", "covered_by": "F*, 16 in the cell, or 10.2 a nm²", "face": "IrSi(011)", "about": "Part of a network of reactions for the thermal atomic layer deposition of IrSi on itself. The slab was cut from the crystal at rev-vdW-DF2's lattice (a = 5.556, b = 3.295, c = 6.265 Å), and is 7.4 Å thick, with its lowest 50% of atoms held and Si outermost. In rev-vdW-DF2 it had the lowest surface energy, by only 1 to 3%, of 38 endings of 9 low-index faces that aren't polar, each in its smallest cell, at chemical potentials midway between those of the film's equilibria with its two neighbouring solids. In rev-vdW-DF2's tests of this slab with Cl, CO and an adatom, a finer k-mesh than the energies' moved an energy of adsorption by up to 0.03 eV (1.6%), and more held layers by 0.07 eV (4.1%), where the percentages are of those energies' mean size.", "method": "Plane-wave PAW DFT in our DFT code. rev-vdW-DF2 made the structures and vibrations, from starts that learned potentials proposed, and r²SCAN+rVV10, optB88-vdW and RPBE are single points on those structures. optB88-vdW is close kin to rev-vdW-DF2, so their agreement shows little. RPBE has no dispersion, so it binds large fragments too weakly, to the slab and to each other. A star marks what is adsorbed. Energies are electronic, with no zero-point energy unless they say so. PET-MAD ran with D3 dispersion. The slab is Ir48Si48, with its lowest 48 atoms held, in a cell of 1.57 nm² by 27.5 Å, with a dipole correction. Its k-mesh is 2×2 shifted for structures and 2×2 shifted for energies, which are extrapolated from a Gaussian smearing of 0.2 eV. Each energy had a search for lower electronic states. rev-vdW-DF2's also tested for a magnet, and the other methods have spin only where it found one. In a bond or a structure the slab's atoms are marked (s) and the layer's (l), and z is from the slab's highest atom under the layer alone. Atoms count as bonded within 1.22 times the sum of their covalent radii plus 0.1 Å, and hollows of different stacking aren't told apart. Wavenumbers are with the slab held still, so by the reduced mass the stretch of a bond to one of its atoms is too low, by up to about half where that atom is much the lighter. The layer is held still too, so the stretch of a heavy atom's bond to one of its light atoms can be several times too low. The layer's copies are spectators, and whatever the equation names is added to them. Every structure has that same count, which stay whole on the slab but are arranged anew, and its energy is taken against the layer alone, as its own search arranged it, which needn't be the lowest way. What is added can squeeze the spectators into the rest of a small cell, which can cost more than on a wide face at this coverage. Only a metal atom that is added, bare or in a complex, may bond to spectators, and not if one of its ligands is their like. Any other bond to one counts as another species, and so as another step. Whether such a layer would form, or last at a process's temperature, isn't tested here.", "the_layer_alone_in_rev-vdW-DF2": {"copies_by_their_bonds": {"F to 1 Si": 14, "F to 1 Ir and 1 Si": 2}, "it_rebuilds_the_face": "It moves atoms of the slab by up to about 1.5 Å."}, "known_errors": ["Against 9 binding energies of H, O and small molecules on Ru, Rh and Ir, derived from measurements, the mean absolute error was 0.33 eV (29% of the mean size) in rev-vdW-DF2, 0.49 (43%) in r²SCAN+rVV10, 0.33 (29%) in optB88-vdW and 0.29 (25%) in RPBE. In rev-vdW-DF2, all of them were too strong. RPBE's error is mostly that of NH₃ and two alkanes, which it binds too weakly or not at all. In rev-vdW-DF2, 7 differences between them of over 0.2 eV (0.61 on average) were 25% off, and 100% had the right sign. So rev-vdW-DF2 missed our pass mark (0.2 eV and 25%, with differences under 50% off and 85% right in sign). Trends between faces are barely tested. No measured case had a halogen, a precursor or a large ligand, or was on Mo or a compound.", "That check is of clean faces. Among spectators only two values were checked, water's binding among O on Ru and CO's barrier to burning among O on Rh (with 0.44 of a layer, against the measured 0.5), and the mean absolute error was 0.18 eV (20% of the mean size) in rev-vdW-DF2, 0.33 (37%) in r²SCAN+rVV10, 0.18 (21%) in optB88-vdW and 0.27 (30%) in RPBE. These are too few for a pass.", "A lower arrangement may exist. A fragment that is no step's reactant has seldom had such a start.", "Of 161 random states and tops on covered faces, a search twice as long from another seed found one lower by over 0.1 eV for 29 (18%), by 1.12 eV at most, and only a higher one for 25. It found one for 1 of the 2 that had none.", "In 14 random cases with no spin in the narrower cells, VASP's r²SCAN+rVV10 gave the saddles' heights over their two ends within 0.008 eV of this program's on average (1.0% of their mean size), and 0.04 eV at worst."], "search": "The learned potential PET-MAD relaxed 112 starts, and then 96 changes to the lowest. The starts brought the free molecule down onto the layer or into a hole in it, or took its poses from the clean face, so a lower form may lie behind a barrier. One more had DFT's state on the clean face, held while the spectators settled. Some were set aside, as one of the slab's atoms left its site (15 starts); a spectator rose out of contact with the slab (11 starts); it bonded to a spectator (3 starts); it broke up (3 starts). Another learned potential relaxed the lowest again. DFT relaxed 8 of the proposed structures.", "reaction": "SiH3Cl(g) → SiH3Cl*", "its_energy_eV": {"covered": {"rev-vdW-DF2": -0.49, "r²SCAN+rVV10": -0.5, "optB88-vdW": -0.67, "RPBE": 0.26, "range": "0.93 eV, 194% of their mean size (0.18 eV without RPBE)", "signs": "differ, but only by RPBE's"}}, "in_rev-vdW-DF2": {"bonded": "H to 1 Ir", "bonds_to_the_slab_Å": {"H4–Ir(s)": [1.89]}, "own_bonds_Å": {"Si1–H2": 1.48, "Si1–H3": 1.48, "Si1–H4": 1.57, "Si1–Cl5": 2.04}, "bader_charge_e": 0.18, "bader_charges_e": {"Si1": 2.66, "H2": -0.61, "H3": -0.6, "H4": -0.56, "Cl5": -0.71}, "work_function_eV": {"the_layer_alone": 7.14, "with_it": 6.76}, "wavenumbers_cm-1": "38 50 73 88 179 233 553 578 635 797 820 899 1873 2197 2240", "to_the_nearest_spectators_Å": ["H3–F(l) 2.62", "H2–F(l) 3.15", "Si1–F(l) 3.20"], "structure_Å": "Si1 0.00 0.00 1.93; H2 0.45 1.41 2.01; H3 -1.44 -0.23 2.16; H4 0.24 -0.39 0.44; Cl5 1.12 -1.22 3.11; Ir(s) 0.71 -0.93 -1.31; F(l) -3.74 -0.34 0.90; F(l) -0.12 4.26 0.79; F(l) 3.02 0.17 0.89"}, "notes": ["So that value says nothing of the layer's effect, and isn't given."], "doubts": ["Some of these results are doubtful; see the notes after them."], "notes_on_the_results": {"doubts": ["SiH3Cl*, with the layer, moves an atom of the slab by about 2.07 Å, so it doesn't simply lie on the face as that was cut.", "In rev-vdW-DF2 2 of 8 starts of SiH3Cl* didn't stay as they were. The lowest of those moved an atom of the surface by 2.2 Å, 0.23 eV below the given state, which may be short-lived.", "On PET-MAD 21 of 112 starts of SiH3Cl* broke up, so it may split where it reaches the slab, as most of those starts put it in a ready hole in the layer. Its state is only the lowest that stayed whole."]}, "run_times": ["a search for a fragment's layers with the learned potential PET-MAD (120 atoms): 2,787 s on 16 vCPUs (AMD EPYC).", "anneals by molecular dynamics, and relaxations with a learned potential, and not DFT (112 atoms): 114 s on one shared H100.", "relaxations with a learned potential, and not DFT, 2 runs (112 to 117 atoms): 1 to 2 s each on one shared H100.", "rev-vdW-DF2 relaxation of a slab in our DFT code, 13 runs (112 to 117 atoms): 133 to 719 s each on 16 vCPUs (AMD EPYC, Intel Xeon).", "rev-vdW-DF2 single point on a slab in our DFT code, with a search for lower electronic states, 6 runs (112 to 117 atoms): 28 to 553 s each on 16 vCPUs (AMD EPYC, Intel Xeon).", "a search for a fragment's poses with the learned potential PET-MAD (101 atoms): 256 s on 16 vCPUs (Intel Xeon).", "a search for a fragment's poses among spectators with the learned potential PET-MAD (117 atoms): 1,583 s on 16 vCPUs (Intel Xeon).", "a search for spectators' places around a held fragment with the learned potential PET-MAD (117 atoms): 406 s on 16 vCPUs (Intel Xeon).", "r²SCAN+rVV10 single point on a slab in our DFT code, with a search for lower electronic states, 3 runs (112 to 117 atoms): 186 to 400 s each on 16 vCPUs (AMD EPYC, Intel Xeon).", "optB88-vdW single point on a slab in our DFT code, with a search for lower electronic states, 3 runs (112 to 117 atoms): 42 to 70 s each on 16 vCPUs (AMD EPYC, Intel Xeon).", "RPBE single point on a slab in our DFT code, with a search for lower electronic states, 3 runs (112 to 117 atoms): 34 to 87 s each on 16 vCPUs (AMD EPYC, Intel Xeon).", "rev-vdW-DF2 force constants of an adsorbate by finite differences in our DFT code (117 atoms): 782 s on 16 vCPUs (Intel Xeon)."]}